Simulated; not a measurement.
{"formula": "ScMgFe4", "space_group": "F-43m", "property": "magnetic ground state among collinear orders", "method": {"name": "r²SCAN", "program": "dft", "known_error": "On metals of V to Ni other than oxides and halides in our tests, it told rightly whether a magnet has a net moment or is an antiferromagnet in 82 of 96, made strong magnets' net moments 14% too large on average, and gave moments to 13 of 22 that have no magnetic order. Its competing phases and elements may have used any of our builds. Put on one zero, their energies agreed within 0.13 meV per atom in nine of ten, but about one magnetic run in fifty ended in another state."}, "notes": ["The moments are spins alone, and a site's is that within a sphere whose radius is about 0.4 of its atom's shortest bond.", "Moments that are too large can reverse the polarisation's sign, as they do in iron.", "r²SCAN puts the magnetic metals Cr, Fe and Co too low in energy beside many of their compounds, so one that has been made can seem unstable, most of all where that element is among its competing phases.", "In our tests r²SCAN made most magnetic metals' net moments too large, a few by over half. A weak moment can be several times too large, and even a large one may not be real."], "caution": "Some of these results are doubtful; see the notes after them.", "structure": {"cell": {"a": 7.06}, "sites": [["Sc", "4a", 0, 0, 0], ["Mg", "4c", 0.25, 0.25, 0.25], ["Fe", "16e", 0.6261, 0.6261, 0.6261]], "relaxed_in": "r²SCAN", "starting_structure": "a calculated one, made by putting other elements into a structure from the Materials Project or the Crystallography Open Database and relaxing it with the learned potential PET-OMat"}, "values": {"magnetic_order": "ferrimagnetic", "kind_of_order_is_decided_in_this_method": true, "net_moment_μB_per_formula_unit": 8.94, "magnetisation_T": 1.18, "site_moments_μB": {"Sc": -0.56, "Mg": -0.18, "Fe": 2.65}, "spin_polarisation_at_fermi_level_percent": -59, "list_of_orders": [{"order": "parallel spins on Fe with Sc opposed", "energy_meV_per_magnetic_atom": 0}, {"order": "spins opposed in none of the Fe–Fe pairs at 2.47 Å and half at 2.52 Å", "energy_meV_per_magnetic_atom": 54}, {"order": "spins opposed in none of the Fe–Fe pairs at 2.47 Å and 2/3 at 2.52 Å", "energy_meV_per_magnetic_atom": 90}, {"order": "spins opposed in 2/3 of the Fe–Fe pairs at 2.47 Å and none at 2.52 Å", "energy_meV_per_magnetic_atom": 130}]}, "ground_state": {"method": "r²SCAN", "program": "dft", "energy_above_hull_meV_per_atom": 75}, "notes_on_the_results": {"notes": ["By their coarse meshes of k-points, the list's energies can be several meV off.", "The polarisation is averaged over about 0.1 eV, and is negative since it favours the minority spin.", "This is the lowest state found from nine collinear starts. The list's distances and energies, per Fe, are from rougher runs with fewer k-points, on the structure relaxed from parallel spins. With the two compared states relaxed and with the full k-points, the best other state whose large spins aren't parallel lies 47 meV per Fe higher. The list leaves out further states, from +130 up."]}}